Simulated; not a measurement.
{"formula": "RbVF4·2H2O", "space_group": "C2/c", "property": "orbital make-up of the electronic states", "method": {"name": "r²SCAN+U (U = 1 eV on V), with Löwdin's projections of the states", "program": "our DFT code", "known_error": "In our tests on eleven compounds of Cr to Ni, VASP's U, which acts on other orbitals than our DFT code's, gave the d states 1 to 9 points more of the valence edge, in one made the lowest empty state another band's, and moved the d states' centre up by up to 0.4 eV and the anion's p down by up to 0.6 in the five where those were compared, while another choice of orbitals often changes a share by 10 to 60% of itself."}, "notes": ["Our DFT code projects the states on free atoms' orbitals, made orthogonal by Löwdin's method, and our own script averages over energy, so counts and shares are approximate.", "A shell's centre is the mean energy of the middle 80% of its filled states, over all its element's atoms, and its marks are the means around their 10% and 90% points. Its count includes its share of the bonds, so a formally empty shell has one too.", "What a shell has below the lowest energy that is counted, as in the 2s bands of N, O and F, is left out, so its count can be short.", "Energies are from the valence-band top, and states are counted down to −12 eV, or −17 for Rb 4p. A shell may have gaps between its marks, so its centre is a mean and needn't be a level. Weight in a distant band can pull a mark far out, and the centre too.", "The U lowers the filled states of the shell that it acts on and raises the empty ones, so these figures depend on its size.", "The shares of the highest filled and the lowest empty state are means over any states that are degenerate with them. Those within 0.3 eV can differ, since a flatter band nearby can outweigh that state.", "The rest of the states lies in shells that aren't named, such as most elements' outer s, or in no orbital, as between the atoms. Most metals' empty p shells aren't projected on, so their neighbours' counts and shares take in part of that weight.", "These states are calculated without spin–orbit coupling, which would split Rb 4p.", "The remaining notes are on the crystal's structure and ground state.", "In our tests on five chlorides and bromides, the gap in r²SCAN with a U was up to 1.5 eV too narrow. We have tested no fluoride, whose gap may be several eV too narrow.", "r²SCAN+U can choose the wrong magnetic order, or give one to a crystal that really has none."], "caution": "The crystal's structure or ground state is in some doubt; see the notes after the results.", "structure": {"cell": {"a": 11.961, "b": 6.289, "c": 9.123, "beta": 124.83}, "sites": [["Rb", "4e", 0, 0.2208, 0.25], ["V", "4c", 0.25, 0.25, 0], ["O", "8f", 0.1291, 0.3667, 0.7402], ["H", "8f", 0.0483, 0.2819, 0.6523], ["H", "8f", 0.177, 0.4063, 0.6846], ["F", "8f", 0.0905, 0.1613, 0.9846], ["F", "8f", 0.2388, 0.4733, 0.5787]], "relaxed_in": "r²SCAN+U (U = 1 eV on V)", "starting_structure": "a measured one from the Crystallography Open Database"}, "values": {"filled_shells": {"Rb 4p": {"electrons_per_atom": 6.0, "centre_eV": -9.75, "lower_mark_eV": -9.8, "upper_mark_eV": -9.6}, "V 3d": {"electrons_per_atom": 3.0, "centre_eV": -2.22, "lower_mark_eV": -5.8, "upper_mark_eV": 0.0}, "O 2p": {"electrons_per_atom": 5.0, "centre_eV": -5.57, "lower_mark_eV": -9.1, "upper_mark_eV": -3.2}, "H 1s": {"electrons_per_atom": 0.3, "centre_eV": -8.65, "lower_mark_eV": -9.3, "upper_mark_eV": -6.3}, "F 2p": {"electrons_per_atom": 5.7, "centre_eV": -4.47, "lower_mark_eV": -5.8, "upper_mark_eV": -3.5}}, "shares_within_0.3_eV_of_the_valence_band_top_percent": {"V 3d": 82, "F 2p": 13, "O 2p": 4, "H 1s": 1, "the rest": 1}, "shares_within_0.3_eV_of_the_conduction_band_bottom_percent": {"V 3d": 87, "F 2p": 11, "the rest": 1}, "shares_of_the_highest_filled_state_percent": {"V 3d": 80, "F 2p": 13, "O 2p": 6, "the rest": 2}, "shares_of_the_lowest_empty_state_percent": {"V 3d": 87, "F 2p": 11, "the rest": 2}, "other_spins_edge_below_the_valence_band_top_eV": 3.12, "other_spins_edge_above_the_conduction_band_bottom_eV": 1.25, "top_and_bottom_have_opposite_spins": false}, "ground_state": {"method": "r²SCAN+U", "program": "our DFT code", "energy_above_hull_meV_per_atom": 0, "magnetic_order": "ferromagnetic", "kind_of_order_is_decided_in_this_method": false}, "notes_on_the_results": {"notes": ["The highest energy at which Rb 4p holds most of the states is −9.68 eV, and the next band begins 0.20 eV above that.", "The remaining notes are on the crystal's structure and ground state.", "The magnetic order is undecided, since the lowest states are too close to rank with confidence.", "The electrons with a U may settle in several states, and this is the lowest that a search found in this cell."]}, "run_times": {"this_property": ["Our DFT code, r²SCAN+U single point with density of states (24 atoms, 5×5×5 k-mesh, 11×11×11 k-mesh for the density of states, spin-polarised): 92 s on 16 vCPUs (AMD EPYC)."]}}